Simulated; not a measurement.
{"series": "Capture at the levels of v_Ga–H_i in zinc-blende GaAs", "what_changes": "the charge", "about": "These values are gathered from the members' own records, and the series may have further members that aren't given here. A pair of members is compared in the methods that have both. The methods disagree on it if two put it in opposite orders, each by more than any stated margin, and it's otherwise too close to tell if one is within that margin. Signs are counted likewise. A percentage is null where the mean size is within the margin. Agreement between methods doesn't show that they're right.", "quantities": [{"quantity": "the level above the valence band, in eV", "methods_and_checks": ["DFT, in supercells of 120 to 224 sites, with the screened hybrid HSE06, r²SCAN with 1/ε∞ of exact exchange (DD-r²SCAN), the middle-range hybrid HISS and plain r²SCAN. Each has its own band edges and its own curves, along the line between the two charges' minima. A small v is a vacancy. HSE06's levels passed their lab check, missing 55 measured ones, mostly in Si, Ge and GaN, by 0.13 eV on average (10% of the gap), while HISS's and r²SCAN's failed it. HSE06's differences within a host missed by 0.14 eV, nearly their own mean size, its only three in oxides were about 0.4 eV too shallow, and no gate oxide or silicon nitride was checked."], "members": [{"member": "(0/-1)", "note": "Its own record has further notes."}, {"member": "(-1/-2)", "HSE06": 0.45}]}, {"quantity": "the mean of the two charges' relaxation energies, in eV", "methods_and_checks": ["DFT, in supercells of 120 to 224 sites, with the screened hybrid HSE06, r²SCAN with 1/ε∞ of exact exchange (DD-r²SCAN), the middle-range hybrid HISS and plain r²SCAN. Each has its own band edges and its own curves, along the line between the two charges' minima. A small v is a vacancy. These missed their lab check: 20 in HSE06, mostly in GaN, were too large by 0.17 eV on average (53% of their mean), as an offset and not a factor, though changes within a host were good to 28%."], "members": [{"member": "(0/-1)", "note": "Its own record has further notes. HSE06's and DD-r²SCAN's rest on an extended curve."}, {"member": "(-1/-2)"}]}, {"quantity": "the classical barrier to capturing an electron, in eV, where the level is in the gap and the curves give one under 2.5", "methods_and_checks": ["DFT, in supercells of 120 to 224 sites, with the screened hybrid HSE06, r²SCAN with 1/ε∞ of exact exchange (DD-r²SCAN), the middle-range hybrid HISS and plain r²SCAN. Each has its own band edges and its own curves, along the line between the two charges' minima. A small v is a vacancy. These missed their lab check: half of 16 in HSE06 were 0.12 to 2.3 eV where the measured activation energy is under 0.09, so a high one doesn't show that the real capture is slow."], "members": [{"member": "(0/-1)", "note": "Its own record has further notes. HSE06's and DD-r²SCAN's rest on an extended curve."}, {"member": "(-1/-2)"}]}, {"quantity": "the classical barrier to capturing a hole, in eV, where the level is in the gap and the curves give one under 2.5", "methods_and_checks": ["DFT, in supercells of 120 to 224 sites, with the screened hybrid HSE06, r²SCAN with 1/ε∞ of exact exchange (DD-r²SCAN), the middle-range hybrid HISS and plain r²SCAN. Each has its own band edges and its own curves, along the line between the two charges' minima. A small v is a vacancy. These missed their lab check: half of 16 in HSE06 were 0.12 to 2.3 eV where the measured activation energy is under 0.09, so a high one doesn't show that the real capture is slow."], "members": [{"member": "(0/-1)", "note": "Its own record has further notes. HSE06's, DD-r²SCAN's and HISS's rest on an extended curve.", "HSE06": 0.0, "HISS": 0.03}, {"member": "(-1/-2)", "note": "HSE06's, DD-r²SCAN's and r²SCAN's rest on an extended curve."}]}]}